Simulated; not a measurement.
{"formula": "CsLiOs2O8", "space_group": "C2/m", "property": "relaxed structure and formation energy", "method": {"name": "r²SCAN", "program": "dft", "known_error": "On oxides and halides in our tests, it missed measured formation enthalpies by 0.07 eV per atom and volumes by 1% on average. Its competing phases and elements may have used any of our builds. Put on one zero, their energies agreed within 0.13 meV per atom in nine of ten, but about one magnetic run in fifty ended in another state."}, "notes": ["A learned potential took the relaxation's first steps, and DFT finished it. No distortion of lower symmetry was looked for, except any that an order of spins or orbitals brings, so the crystal may be unstable against one.", "The values with spin–orbit coupling rest on a further run, with no atom moved and the spins started along c. All the others leave it out.", "The hull is built from a list of measured and predicted phases of these elements, in the same method. Most of those were relaxed by a learned potential and then loosely by DFT, which in a few left the potential's cell as it was.", "In our tests the cohesive energies of 22 transition metals missed by 0.4 eV per atom on average, and a compound carries its elements' errors in proportion.", "A label such as O1 counts that element's sites, in the structure's order.", "The formation energy is relative to bcc Cs, bcc Li, hcp Os and O₂ molecules.", "Our list of phases has no other structure of this formula, so none was compared.", "Its gap is called direct or indirect in the zone of the magnetic cell, which is twice as large as the crystal's primitive cell and folds its bands.", "r²SCAN can choose the wrong magnetic order, or give one to a crystal that really has none."], "caution": "Some of these results are doubtful; see the notes after them.", "values": {"formation_energy_eV_per_atom": -1.364, "energy_above_hull_meV_per_atom": 26, "cohesive_energy_eV_per_atom": 4.8, "band_gap_eV": 0.5, "gap_is_direct": true, "least_direct_gap_eV": 0.5, "density_g_per_cm3": 5.0, "volume_Å3_per_atom": 17.93, "magnetic_order": "antiferromagnetic", "kind_of_order_is_decided_in_this_method": true, "net_moment_μB_per_formula_unit": 0.0, "formation_energy_with_spin_orbit_eV_per_atom": -1.363, "band_gap_with_spin_orbit_eV": 0.49, "dimensions_of_bonding": 3, "is_polar": false, "nearest_neighbours_Å": {"Os–O": 1.73, "Li–O": 2.05, "Cs–O": 3.12}, "neighbours": {"Cs": "10 O (2 at 3.12, 4 at 3.13 and 4 at 3.39 Å)", "Li": "6 O (2 at 2.05 and 4 at 2.16 Å) [LiO₆ octahedron]", "Os": "4 O (1 at 1.73, 1 at 1.74 and 2 at 1.75 Å) [OsO₄ tetrahedron, angles 104 to 121°]", "O1": "1 Os at 1.73 Å and 1 Li at 2.05 Å", "O2": "1 Os at 1.74 Å and 3 Cs (1 at 3.12 and 2 at 3.39 Å)", "O3": "1 Os at 1.75 Å, 1 Li at 2.16 Å and 1 Cs at 3.13 Å"}, "shortest_distances_of_other_pairs_Å": {"Li–Os": 3.49}, "lowest_mixture_of_other_formulas": [{"formula": "Cs2Os2O9", "space_group": "P1", "share_of_atoms": 0.347, "formation_energy_eV_per_atom": -1.338, "structure_is_from": "our own calculations"}, {"formula": "CsOs2O6", "space_group": "Fd-3m", "share_of_atoms": 0.27, "formation_energy_eV_per_atom": -1.361, "structure_is_from": "the Materials Project"}, {"formula": "Li5OsO6", "space_group": "C2/m", "share_of_atoms": 0.2, "formation_energy_eV_per_atom": -1.854, "structure_is_from": "the Materials Project"}, {"formula": "OsO4", "space_group": "C2/c", "share_of_atoms": 0.183, "formation_energy_eV_per_atom": -1.023, "structure_is_from": "the Materials Project"}], "energy_above_that_mixture_meV_per_atom": 26}, "structure": {"cell": {"a": 8.433, "b": 5.96, "c": 8.622, "beta": 96.85}, "sites": [["Cs", "2a", 0, 0, 0], ["Li", "2c", 0, 0, 0.5], ["Os", "4i", 0.3879, 0, 0.6919], ["O", "4i", 0.2446, 0, 0.5309], ["O", "4i", 0.3353, 0, 0.8814], ["O", "8j", 0.007, 0.2494, 0.3198]], "relaxed_in": "r²SCAN", "before_relaxation": {"source": "a calculated one from the Alexandria database", "space_group": "C2/m", "cell": {"a": 9.171, "b": 6.006, "c": 8.671, "beta": 95.83}, "sites": [["Cs", "2a", 0, 0, 0], ["Li", "2c", 0, 0, 0.5], ["Os", "4i", 0.3743, 0, 0.6981], ["O", "4i", 0.2245, 0, 0.5552], ["O", "4i", 0.3229, 0, 0.8894], ["O", "8j", 0.0215, 0.256, 0.3232]]}}, "notes_on_the_results": {"notes": ["Through its 6 O, Li shares corners with 6 Os. Through its 4 O, Os shares corners with 3 Li. That count leaves out Cs.", "In r²SCAN, a gap as narrow as this crystal's is often half the real one, or less."]}, "run_times": {"relaxation_and_ground_state": ["The learned potential PET-MAD, first guess at the structure, which DFT may not use (12 atoms): 12 s on 4 vCPUs (AMD EPYC).", "r²SCAN single point, 10 runs (12 atoms): from 8 s (63 k-points, light settings) to 28 s (96 k-points, spin-polarised, light settings) on 4 vCPUs (Intel Xeon), summing to 2.4 min.", "r²SCAN single point, 17 runs (spin-polarised): from 5 s (24 atoms, 32 k-points, light settings) to 34 s (24 atoms, 120 k-points) on 16 vCPUs, summing to 3.4 min.", "r²SCAN relaxation, 4 runs (12 atoms, spin-polarised): from 11 s (96 k-points, 2 steps) to 73 s (192 k-points, 13 steps) on 16 vCPUs (Intel Xeon), summing to 2.2 min.", "r²SCAN single point with band energies, 4 runs (24 atoms, spin-polarised): from 13 s (36 k-points, bands at 13 k-points) to 66 s (120 k-points, bands at 199 k-points) on 16 vCPUs, summing to 2.6 min.", "r²SCAN+SOC single point with band energies (24 atoms, 36 k-points, bands at 13 k-points): 1.8 min on 16 vCPUs (Intel Xeon).", "Together these used 2.8 vCPU-hours."]}}